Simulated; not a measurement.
{"formula": "Ca2RuZn6", "space_group": "P-3m1", "property": "orbital make-up of the electronic states", "method": {"name": "r²SCAN, with Löwdin's projections of the states", "program": "our DFT code", "known_error": "In our tests on 61 crystals, our DFT code and VASP agreed within 0.05 eV on a centre and 1 point on a share nine times in ten, but another choice of orbitals often changes a share by 10 to 60% of itself, and typically moves a centre by 0.1 eV, or by 0.3 for an early metal's d and 0.7 for a metal's p."}, "notes": ["Our DFT code projects the states on free atoms' orbitals, made orthogonal by Löwdin's method, and our own script averages over energy, so counts and shares are approximate.", "A shell's centre is the mean energy of the middle 80% of its filled states, over all its element's atoms, and its marks are the means around their 10% and 90% points. Its count includes its share of the bonds, so a formally empty shell has one too.", "In our tests against measurement (in arXiv:1505.05245 and arXiv:2007.11150), r²SCAN put the d states of Zn and Cd 1.6 to 3.2 eV too high.", "Energies are from the Fermi level, and states are counted down to −12 eV, or −17 for Zn 3d. A shell may have gaps between its marks, so its centre is a mean and needn't be a level. Weight in a distant band can pull a mark far out, and the centre too.", "Densities of states are of both spins, and are converged to about 5%, except beside narrow peaks and in dips. Those at the Fermi level are averaged over about 0.1 eV, so beside a steep edge they take in its tail.", "The empty d shell of Ca is projected on for the shares, and not for the counts.", "The d shell of Ca is wide enough to take in part of the neighbours' states, so its weight at the Fermi level can be too high."], "caution": "Some of these results are doubtful; see the notes after them.", "structure": {"cell": {"a": 5.655, "c": 5.823}, "sites": [["Ca", "2d", "1/3", "2/3", 0.1389], ["Ru", "1a", 0, 0, 0], ["Zn", "6i", 0.1733, 0.8267, 0.671]], "relaxed_in": "r²SCAN", "starting_structure": "a calculated one from the Alexandria database"}, "values": {"filled_shells": {"Ru 4d": {"electrons_per_atom": 8.1, "centre_eV": -1.59, "lower_mark_eV": -3.5, "upper_mark_eV": -0.7}, "Zn 3d": {"electrons_per_atom": 10.0, "centre_eV": -7.38, "lower_mark_eV": -7.8, "upper_mark_eV": -7.0}}, "states_at_the_fermi_level_per_eV_per_atom": 0.38, "mean_states_per_eV_per_atom_in_ranges_from_the_fermi_level": {"−1.5 to 0 eV": 0.65, "−0.3 to 0 eV": 0.43, "0 to 0.3 eV": 0.31, "0 to 1.5 eV": 0.42}, "shares_at_the_fermi_level_percent": {"Ca 3d": 23, "Ru 4d": 23, "Zn 3d": 2, "the rest": 52}, "states_at_the_fermi_level_per_eV_per_atom_of_its_element": {"Ca 3d": 0.4, "Ru 4d": 0.8, "Zn 3d": 0.009}}, "ground_state": {"method": "r²SCAN", "program": "our DFT code", "energy_above_hull_meV_per_atom": 43, "magnetic_order": "none"}, "notes_on_the_results": {"notes": ["Within 1.5 eV of the Fermi level the density of states, per eV and atom and averaged over about 0.1 eV, is highest (1.26) at −1.30 eV. It stays above half of that from −1.68 to −0.93 eV, which reaches beyond those 1.5 eV. Within 1.5 eV of the Fermi level it is lowest (0.31) at +0.15 eV.", "The rest of the states lies in shells that aren't named, such as most elements' outer s, or in no orbital, as between the atoms. At the Fermi level it is so large that the named shells are a poor description. Most metals' empty p shells aren't projected on, so their neighbours' counts and shares take in part of that weight."]}, "run_times": {"this_property": ["Our DFT code, r²SCAN single point with density of states, 2 runs (9 atoms, 294 k-points, 2,156-point k-mesh for the density of states): 15 to 17 s each on 16 vCPUs (AMD EPYC).", "Of these, the runs added for the analysis of the shells (methods run: r²SCAN) used 4.5 vCPU-minutes.", "Of these, the runs added for the analysis of the Fermi level (methods run: r²SCAN) used 4.0 vCPU-minutes.", "A calculation may also rest on runs that weren't added for it."]}}